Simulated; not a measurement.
{"material": "amorphous Sc₀.₇Si₀.₃O₁.₆₅ on Si", "family": "amorphous insulators on silicon, germanium and other cubic channels", "design": {"channel": "Si", "host": "Sc", "guest": "Si", "share": 0.3, "nitrogen": 0}, "what": "one periodic stack of amorphous Sc₀.₇Si₀.₃O₁.₆₅ and Si(001), with two interfaces", "formula": "Sc32O92Si102", "method": "A stack is periodic, with two abrupt interfaces on Si(001), and has no native oxide, interlayer, hydrogen or fixed charge. The insulator has just enough extra anions to take the electrons of the faces' cut bonds. The insulator was melted and quenched between the faces by the learned potential PET-MAD, with every mass set to 25 u, under restraints that keep the channel whole, its back bonds free of anions, the anions apart and the film unpolarised. Then r²SCAN relaxed it for up to about eight steps at one k-point, with the channel's inner planes held, and lined up the two sides by the potentials at their atoms. The insulator's edges are medians over 6 cells of the glass alone, which PET-MAD quenched and r²SCAN relaxed. They are from PBE0 with 1/ε∞ of exact exchange, in one snapshot of PET-MAD's zero-point and 300 K vibrations. The channel's edges are HSE06's at r²SCAN's lattice, with the valence edge raised as spin–orbit coupling raises r²SCAN's. The code is our DFT code, but for the channel's lattice and spin–orbit shift and the glass's ε∞, which are VASP's.", "check_against_measurements": {"summary": "This method failed its check, against internal photoemission from one group on 12 channels and photoemission from seven groups on silicon. Between channels, a change in the insulator's conduction edge over the channel's valence edge was 0.68 eV off (root mean square), where 0.5 was allowed and predicting no change gives 0.70. A change of insulator was 0.69 eV off for electrons, against 0.64, and 0.87 for holes, against 0.92. Without silica, both were about twice as far off as predicting no change. Against internal photoemission, the conduction edges of insulators other than silica lay 0.5 eV too low on silicon, on average, and 0.5 eV too high on germanium. Barriers for holes were 0.7 eV too high on average, and Al₂O₃'s and HfO₂'s on silicon 0.9 to 2.3 eV too high. Nine of the alloy channels weren't compared, SiGe among them. The channel's gap, which the barrier for electrons subtracts, is unchecked, as are the density, the permittivity and the bonds.", "properties": {}}, "caveats": ["The potential feels no long-range field, and it sets where the ions near the interface end up, and so the interface's dipole. Melting eight pairs again in r²SCAN moved their mean barriers by up to 0.7 eV, and the standard errors leave that out.", "A stack has a gap if r²SCAN gives it over 0.3 eV at its one k-point. The others are averaged in, and the mean is unsound if they are the majority.", "By our own rule, a cell is partly crystallised if its cations' strongest Bragg peak is over half a perfect crystal's. Glassy ones have 0.15 to 0.4 of it, and some lie between.", "The hybrid's gaps of these glasses can miss those of real films by about 2 eV either way. Silica's is 9.9 eV against a measured 8.9 (Afanas'ev and Stesmans, 2000)."], "against_photoemission": "This very pair wasn't compared. In the check's Sc₂O₃ on Si, the insulator's conduction edge over the channel's valence edge is 0.33 eV below one group's measured value, and the barrier for holes is 0.51 eV above what follows from that group's gap of the insulator. This design may miss by another amount.", "this_stack": {"electron_barrier_ev": 2.169, "hole_barrier_ev": 3.555, "r2scan_gap_at_one_k_point_ev": 1.24}, "mean_of_all_stacks": {"electron_barrier_ev": 2.138, "hole_barrier_ev": 3.585, "percent_with_a_gap": 100.0}, "partly_crystallised": false, "strongest_bragg_peak_of_the_cations": 0.219, "mean_atom_of_the_channel_faces": {"bonds_to_insulator_anions": 2.0, "bonds_to_insulator_cations": 0.0, "bonds_along_the_face": 0.0, "share_with_under_four_bonds": 0.0}, "largest_force_left_ev_angstrom": 0.076, "quench_ps": 14.4, "structure_from_learned_potential": {"lattice_angstrom": [[10.88, 0.0, 0.0], [0.0, 10.88, 0.0], [0.0, 0.0, 31.175]], "sites_fractional": [["Si", 0.9826, 0.9784, 0.4387], ["Si", 0.2848, 0.26, 0.4343], ["Si", 0.0308, 0.5237, 0.439], ["Si", 0.2214, 0.7485, 0.4392], ["Si", 0.5265, 0.0132, 0.4366], ["Si", 0.7233, 0.2313, 0.4457], ["Si", 0.4809, 0.4779, 0.4362], ["Si", 0.7781, 0.7755, 0.4325], ["Si", 0.1333, 0.3756, 0.3957], ["Si", 0.3851, 0.1188, 0.3909], ["Si", 0.1154, 0.8732, 0.3906], ["Si", 0.3717, 0.6317, 0.3975], ["Si", 0.6268, 0.3711, 0.3952], ["Si", 0.8739, 0.1302, 0.3993], ["Si", 0.6328, 0.8789, 0.3909], ["Si", 0.8849, 0.6248, 0.3936], ["Si", 0.0004, 0.2514, 0.3526], ["Si", 0.2492, 0.9982, 0.3496], ["Si", 0.9984, 0.7483, 0.3469], ["Si", 0.253, 0.5038, 0.3505], ["Si", 0.5043, 0.2505, 0.3485], ["Si", 0.7557, 0.0086, 0.3496], ["Si", 0.5001, 0.7502, 0.3509], ["Si", 0.7519, 0.4992, 0.3514], ["Si", 0.125, 0.125, 0.3054], ["Si", 0.375, 0.375, 0.3054], ["Si", 0.125, 0.625, 0.3054], ["Si", 0.375, 0.875, 0.3054], ["Si", 0.625, 0.125, 0.3054], ["Si", 0.875, 0.375, 0.3054], ["Si", 0.625, 0.625, 0.3054], ["Si", 0.875, 0.875, 0.3054], ["Si", 0.0, 0.0, 0.2617], ["Si", 0.25, 0.25, 0.2617], ["Si", 0.0, 0.5, 0.2617], ["Si", 0.25, 0.75, 0.2617], ["Si", 0.5, 0.0, 0.2617], ["Si", 0.75, 0.25, 0.2617], ["Si", 0.5, 0.5, 0.2617], ["Si", 0.75, 0.75, 0.2617], ["Si", 0.125, 0.375, 0.2181], ["Si", 0.375, 0.125, 0.2181], ["Si", 0.125, 0.875, 0.2181], ["Si", 0.375, 0.625, 0.2181], ["Si", 0.625, 0.375, 0.2181], ["Si", 0.875, 0.125, 0.2181], ["Si", 0.625, 0.875, 0.2181], ["Si", 0.875, 0.625, 0.2181], ["Si", 0.0, 0.25, 0.1745], ["Si", 0.25, 0.0, 0.1745], ["Si", 0.0, 0.75, 0.1745], ["Si", 0.25, 0.5, 0.1745], ["Si", 0.5, 0.25, 0.1745], ["Si", 0.75, 0.0, 0.1745], ["Si", 0.5, 0.75, 0.1745], ["Si", 0.75, 0.5, 0.1745], ["Si", 0.125, 0.125, 0.1309], ["Si", 0.375, 0.375, 0.1309], ["Si", 0.125, 0.625, 0.1309], ["Si", 0.375, 0.875, 0.1309], ["Si", 0.625, 0.125, 0.1309], ["Si", 0.875, 0.375, 0.1309], ["Si", 0.625, 0.625, 0.1309], ["Si", 0.875, 0.875, 0.1309], ["Si", 0.0055, 0.9929, 0.0855], ["Si", 0.2506, 0.2511, 0.0856], ["Si", 0.995, 0.4994, 0.0849], ["Si", 0.2464, 0.7559, 0.087], ["Si", 0.4991, 0.9994, 0.0846], ["Si", 0.7544, 0.249, 0.0884], ["Si", 0.503, 0.4939, 0.0892], ["Si", 0.7536, 0.7502, 0.0865], ["Si", 0.1171, 0.3686, 0.0414], ["Si", 0.3815, 0.1353, 0.0394], ["Si", 0.1298, 0.8741, 0.036], ["Si", 0.3726, 0.6201, 0.0506], ["Si", 0.6316, 0.3739, 0.0454], ["Si", 0.8795, 0.1238, 0.0458], ["Si", 0.6304, 0.8711, 0.0418], ["Si", 0.872, 0.6284, 0.039], ["Si", 0.0113, 0.2213, 0.9964], ["Si", 0.238, 0.0322, 0.9957], ["Si", 0.0266, 0.7164, 0.993], ["Si", 0.2365, 0.5134, 0.0059], ["Si", 0.5409, 0.2358, 0.9969], ["Si", 0.7435, 0.0201, 0.0015], ["Si", 0.5128, 0.7179, 0.0065], ["Si", 0.7215, 0.5181, 0.999], ["Sc", 0.8569, 0.8375, 0.822], ["O", 0.9933, 0.7681, 0.6293], ["O", 0.5303, 0.3073, 0.9504], ["O", 0.5692, 0.2351, 0.6861], ["O", 0.9544, 0.6866, 0.7247], ["Sc", 0.3845, 0.569, 0.7519], ["O", 0.7388, 0.7447, 0.7722], ["O", 0.9268, 0.4765, 0.797], ["Sc", 0.2668, 0.1858, 0.6188], ["O", 0.9802, 0.5078, 0.8943], ["Sc", 0.6082, 0.6127, 0.6673], ["O", 0.9619, 0.2095, 0.7835], ["Sc", 0.5854, 0.25, 0.8873], ["O", 0.5062, 0.0652, 0.9014], ["O", 0.0864, 0.0798, 0.6284], ["O", 0.1551, 0.6488, 0.8791], ["O", 0.4454, 0.6509, 0.6358], ["O", 0.4316, 0.639, 0.8947], ["O", 0.8926, 0.2274, 0.6643], ["O", 0.7538, 0.2832, 0.4945], ["Sc", 0.8716, 0.4852, 0.5385], ["Si", 0.3702, 0.3501, 0.8345], ["Sc", 0.4065, 0.061, 0.81], ["Sc", 0.091, 0.2015, 0.8292], ["O", 0.3593, 0.8955, 0.5514], ["O", 0.263, 0.1854, 0.4788], ["O", 0.8084, 0.9787, 0.9569], ["O", 0.4696, 0.9492, 0.4798], ["O", 0.5501, 0.5266, 0.4789], ["O", 0.6825, 0.1817, 0.7797], ["O", 0.7182, 0.3639, 0.8637], ["O", 0.631, 0.1165, 0.9887], ["O", 0.8178, 0.9106, 0.5801], ["O", 0.6573, 0.9759, 0.7249], ["O", 0.3536, 0.0887, 0.6625], ["Si", 0.6956, 0.9925, 0.5826], ["O", 0.2994, 0.0122, 0.9486], ["O", 0.2522, 0.839, 0.6274], ["Sc", 0.5437, 0.8046, 0.7609], ["O", 0.2531, 0.6753, 0.5617], ["Si", 0.249, 0.8179, 0.5759], ["O", 0.1798, 0.883, 0.7106], ["O", 0.0596, 0.0225, 0.8557], ["O", 0.2586, 0.649, 0.7142], ["O", 0.5166, 0.67, 0.7181], ["O", 0.9804, 0.4694, 0.4837], ["Sc", 0.3052, 0.7086, 0.8436], ["O", 0.378, 0.8638, 0.8903], ["O", 0.384, 0.3677, 0.454], ["O", 0.7721, 0.3533, 0.5754], ["O", 0.4657, 0.23, 0.8281], ["Sc", 0.9928, 0.059, 0.7492], ["O", 0.9382, 0.9582, 0.6973], ["O", 0.4257, 0.3917, 0.8801], ["O", 0.951, 0.2528, 0.8654], ["O", 0.1392, 0.6247, 0.4591], ["O", 0.9369, 0.7137, 0.8574], ["Si", 0.1341, 0.9516, 0.8174], ["O", 0.1929, 0.614, 0.7962], ["O", 0.8783, 0.8737, 0.4525], ["O", 0.7381, 0.1584, 0.9027], ["O", 0.5748, 0.9684, 0.8019], ["Sc", 0.9579, 0.809, 0.5682], ["O", 0.9776, 0.6403, 0.5452], ["O", 0.5983, 0.9314, 0.5494], ["O", 0.5462, 0.2824, 0.54], ["O", 0.4564, 0.4233, 0.711], ["O", 0.2465, 0.8461, 0.4763], ["Si", 0.6215, 0.6355, 0.5049], ["Sc", 0.0805, 0.5089, 0.8317], ["Sc", 0.8061, 0.8507, 0.7168], ["O", 0.7775, 0.5115, 0.6919], ["Sc", 0.5395, 0.3043, 0.7586], ["O", 0.0475, 0.4125, 0.5627], ["O", 0.5099, 0.7263, 0.52], ["O", 0.7036, 0.7163, 0.4719], ["Sc", 0.1247, 0.7322, 0.7478], ["Si", 0.6841, 0.0358, 0.7729], ["O", 0.4346, 0.7727, 0.966], ["Si", 0.3651, 0.0136, 0.9021], ["Si", 0.0684, 0.4315, 0.6137], ["O", 0.621, 0.1215, 0.4528], ["O", 0.136, 0.6149, 0.9899], ["O", 0.2883, 0.1493, 0.559], ["O", 0.411, 0.1376, 0.7528], ["Si", 0.0332, 0.1862, 0.6607], ["O", 0.1736, 0.5278, 0.6251], ["O", 0.1277, 0.8911, 0.5576], ["O", 0.1722, 0.067, 0.7844], ["Sc", 0.9096, 0.093, 0.9], ["Sc", 0.8134, 0.3177, 0.8081], ["O", 0.3815, 0.342, 0.632], ["O", 0.9338, 0.4763, 0.6311], ["Sc", 0.3513, 0.7674, 0.6782], ["Sc", 0.3399, 0.5309, 0.6016], ["Sc", 0.8567, 0.3707, 0.9088], ["O", 0.2952, 0.0825, 0.8638], ["O", 0.6115, 0.8063, 0.9091], ["Sc", 0.28, 0.046, 0.7191], ["O", 0.1054, 0.1508, 0.7055], ["Sc", 0.5349, 0.0484, 0.6789], ["Sc", 0.0791, 0.9094, 0.6561], ["O", 0.8239, 0.9828, 0.7775], ["O", 0.4288, 0.9049, 0.7148], ["Si", 0.4869, 0.8725, 0.5248], ["O", 0.9893, 0.7298, 0.942], ["O", 0.6012, 0.4346, 0.6414], ["O", 0.6284, 0.0049, 0.6288], ["O", 0.7263, 0.1266, 0.5621], ["Sc", 0.9054, 0.6391, 0.6647], ["O", 0.5937, 0.6002, 0.9838], ["O", 0.0317, 0.8737, 0.7893], ["O", 0.7473, 0.7401, 0.6694], ["O", 0.4358, 0.7018, 0.7966], ["O", 0.7721, 0.4591, 0.9558], ["Sc", 0.4572, 0.4836, 0.9327], ["Sc", 0.7831, 0.3658, 0.6451], ["Si", 0.4727, 0.7688, 0.9154], ["O", 0.8154, 0.953, 0.868], ["Sc", 0.6778, 0.9746, 0.9084], ["Sc", 0.3703, 0.2867, 0.5255], ["O", 0.2173, 0.3471, 0.8339], ["Sc", 0.8014, 0.5586, 0.7562], ["O", 0.111, 0.3028, 0.638], ["O", 0.3132, 0.4628, 0.9656], ["O", 0.6908, 0.4179, 0.7711], ["O", 0.2579, 0.872, 0.8177], ["Si", 0.4951, 0.3543, 0.6662], ["Si", 0.6916, 0.2607, 0.5441], ["Sc", 0.213, 0.0112, 0.5099], ["O", 0.0535, 0.0263, 0.4805], ["O", 0.7128, 0.5796, 0.5393], ["O", 0.9458, 0.242, 0.9504], ["O", 0.2966, 0.4435, 0.5448], ["O", 0.4138, 0.4259, 0.7927], ["Sc", 0.1395, 0.5519, 0.5293], ["O", 0.1205, 0.1214, 0.9856], ["Si", 0.0132, 0.6556, 0.897]]}, "structure_after_r2scan": {"lattice_angstrom": [[10.88, 0.0, 0.0], [0.0, 10.88, 0.0], [0.0, 0.0, 31.175]], "sites_fractional": [["Si", 0.9797, 0.9772, 0.438], ["Si", 0.2818, 0.2595, 0.4333], ["Si", 0.0281, 0.5244, 0.437], ["Si", 0.2201, 0.7473, 0.438], ["Si", 0.5237, 0.0153, 0.4369], ["Si", 0.7195, 0.2323, 0.4444], ["Si", 0.4778, 0.4766, 0.4353], ["Si", 0.7764, 0.775, 0.432], ["Si", 0.131, 0.3752, 0.3952], ["Si", 0.3828, 0.1184, 0.3908], ["Si", 0.114, 0.8734, 0.3904], ["Si", 0.3707, 0.6317, 0.3974], ["Si", 0.6243, 0.3717, 0.3946], ["Si", 0.8722, 0.131, 0.3996], ["Si", 0.6301, 0.8792, 0.3916], ["Si", 0.8823, 0.6258, 0.3927], ["Si", 0.9991, 0.2505, 0.352], ["Si", 0.2482, 0.9973, 0.3492], ["Si", 0.9981, 0.7484, 0.3464], ["Si", 0.2525, 0.5034, 0.3503], ["Si", 0.5033, 0.2493, 0.3481], ["Si", 0.7543, 0.0079, 0.3498], ["Si", 0.4996, 0.7498, 0.3507], ["Si", 0.7508, 0.4988, 0.3506], ["Si", 0.125, 0.125, 0.3054], ["Si", 0.375, 0.375, 0.3054], ["Si", 0.125, 0.625, 0.3054], ["Si", 0.375, 0.875, 0.3054], ["Si", 0.625, 0.125, 0.3054], ["Si", 0.875, 0.375, 0.3054], ["Si", 0.625, 0.625, 0.3054], ["Si", 0.875, 0.875, 0.3054], ["Si", 0.0, 0.0, 0.2617], ["Si", 0.25, 0.25, 0.2617], ["Si", 0.0, 0.5, 0.2617], ["Si", 0.25, 0.75, 0.2617], ["Si", 0.5, 0.0, 0.2617], ["Si", 0.75, 0.25, 0.2617], ["Si", 0.5, 0.5, 0.2617], ["Si", 0.75, 0.75, 0.2617], ["Si", 0.125, 0.375, 0.2181], ["Si", 0.375, 0.125, 0.2181], ["Si", 0.125, 0.875, 0.2181], ["Si", 0.375, 0.625, 0.2181], ["Si", 0.625, 0.375, 0.2181], ["Si", 0.875, 0.125, 0.2181], ["Si", 0.625, 0.875, 0.2181], ["Si", 0.875, 0.625, 0.2181], ["Si", 0.0, 0.25, 0.1745], ["Si", 0.25, 0.0, 0.1745], ["Si", 0.0, 0.75, 0.1745], ["Si", 0.25, 0.5, 0.1745], ["Si", 0.5, 0.25, 0.1745], ["Si", 0.75, 0.0, 0.1745], ["Si", 0.5, 0.75, 0.1745], ["Si", 0.75, 0.5, 0.1745], ["Si", 0.125, 0.125, 0.1309], ["Si", 0.375, 0.375, 0.1309], ["Si", 0.125, 0.625, 0.1309], ["Si", 0.375, 0.875, 0.1309], ["Si", 0.625, 0.125, 0.1309], ["Si", 0.875, 0.375, 0.1309], ["Si", 0.625, 0.625, 0.1309], ["Si", 0.875, 0.875, 0.1309], ["Si", 0.0033, 0.9942, 0.0855], ["Si", 0.2486, 0.2522, 0.0858], ["Si", 0.9937, 0.5, 0.0852], ["Si", 0.2451, 0.7563, 0.087], ["Si", 0.4979, 0.0006, 0.0847], ["Si", 0.7519, 0.2508, 0.0884], ["Si", 0.5015, 0.4952, 0.0892], ["Si", 0.7516, 0.7515, 0.0864], ["Si", 0.1139, 0.3687, 0.0414], ["Si", 0.378, 0.1358, 0.0397], ["Si", 0.126, 0.8737, 0.0359], ["Si", 0.3704, 0.6199, 0.0502], ["Si", 0.6281, 0.3747, 0.0448], ["Si", 0.8746, 0.124, 0.0458], ["Si", 0.6267, 0.8717, 0.0413], ["Si", 0.8688, 0.6276, 0.0392], ["Si", 0.0049, 0.2224, 0.9969], ["Si", 0.2308, 0.0347, 0.9974], ["Si", 0.0235, 0.7143, 0.994], ["Si", 0.2337, 0.5132, 0.006], ["Si", 0.5355, 0.2369, 0.9968], ["Si", 0.738, 0.0214, 0.0011], ["Si", 0.5076, 0.7197, 0.0058], ["Si", 0.7168, 0.5196, 0.9987], ["Sc", 0.8362, 0.8341, 0.8235], ["O", 0.9795, 0.7654, 0.6275], ["O", 0.5219, 0.3091, 0.9502], ["O", 0.5447, 0.2285, 0.6912], ["O", 0.9391, 0.6836, 0.722], ["Sc", 0.3689, 0.5709, 0.7536], ["O", 0.7276, 0.7449, 0.7712], ["O", 0.9178, 0.4869, 0.7972], ["Sc", 0.2586, 0.1798, 0.6182], ["O", 0.9736, 0.5055, 0.893], ["Sc", 0.5925, 0.6011, 0.6696], ["O", 0.9515, 0.2306, 0.7826], ["Sc", 0.5749, 0.254, 0.8871], ["O", 0.4904, 0.0677, 0.8981], ["O", 0.0762, 0.0736, 0.6265], ["O", 0.1242, 0.664, 0.8727], ["O", 0.4356, 0.6414, 0.6361], ["O", 0.4091, 0.6436, 0.8939], ["O", 0.8839, 0.2221, 0.6653], ["O", 0.7495, 0.2875, 0.4933], ["Sc", 0.8643, 0.4852, 0.5355], ["Si", 0.3601, 0.3483, 0.8341], ["Sc", 0.4022, 0.0553, 0.8147], ["Sc", 0.0795, 0.1933, 0.8285], ["O", 0.3532, 0.8914, 0.5515], ["O", 0.2595, 0.1838, 0.4778], ["O", 0.7999, 0.9805, 0.9556], ["O", 0.4656, 0.9549, 0.4809], ["O", 0.5471, 0.5251, 0.4782], ["O", 0.6746, 0.1833, 0.7781], ["O", 0.7101, 0.3663, 0.8638], ["O", 0.6249, 0.117, 0.987], ["O", 0.8126, 0.9159, 0.5809], ["O", 0.6472, 0.9761, 0.7249], ["O", 0.3389, 0.0831, 0.6635], ["Si", 0.6886, 0.9954, 0.5822], ["O", 0.2927, 0.0167, 0.9498], ["O", 0.243, 0.8324, 0.6265], ["Sc", 0.5321, 0.8068, 0.7596], ["O", 0.2465, 0.671, 0.5607], ["Si", 0.2416, 0.8135, 0.5749], ["O", 0.1693, 0.8693, 0.7091], ["O", 0.041, 0.0145, 0.8539], ["O", 0.2453, 0.6401, 0.7134], ["O", 0.5004, 0.671, 0.7185], ["O", 0.9766, 0.4708, 0.4819], ["Sc", 0.2872, 0.7181, 0.8418], ["O", 0.3576, 0.8691, 0.8898], ["O", 0.3806, 0.367, 0.4535], ["O", 0.7673, 0.3521, 0.5743], ["O", 0.4594, 0.2313, 0.8278], ["Sc", 0.9625, 0.0913, 0.7427], ["O", 0.9305, 0.9559, 0.6966], ["O", 0.415, 0.3938, 0.8794], ["O", 0.9424, 0.249, 0.8651], ["O", 0.1358, 0.6247, 0.4577], ["O", 0.8881, 0.7137, 0.8649], ["Si", 0.1054, 0.9399, 0.8142], ["O", 0.1908, 0.6078, 0.7953], ["O", 0.8762, 0.8724, 0.4527], ["O", 0.7256, 0.1616, 0.9029], ["O", 0.5714, 0.9679, 0.8023], ["Sc", 0.9486, 0.8098, 0.5657], ["O", 0.9697, 0.6413, 0.5433], ["O", 0.5911, 0.9256, 0.5515], ["O", 0.5406, 0.2863, 0.5393], ["O", 0.4547, 0.4316, 0.7102], ["O", 0.2461, 0.8433, 0.4758], ["Si", 0.617, 0.6352, 0.5038], ["Sc", 0.0745, 0.506, 0.832], ["Sc", 0.7977, 0.8497, 0.7163], ["O", 0.7666, 0.5068, 0.691], ["Sc", 0.5351, 0.311, 0.7588], ["O", 0.0361, 0.4161, 0.561], ["O", 0.505, 0.7272, 0.5174], ["O", 0.7048, 0.7125, 0.4717], ["Sc", 0.1094, 0.7233, 0.7464], ["Si", 0.677, 0.0366, 0.7727], ["O", 0.4267, 0.7743, 0.9655], ["Si", 0.3479, 0.0192, 0.9023], ["Si", 0.0585, 0.4315, 0.6118], ["O", 0.6179, 0.1233, 0.4535], ["O", 0.1352, 0.6157, 0.9895], ["O", 0.2855, 0.1454, 0.5585], ["O", 0.3782, 0.1211, 0.7586], ["Si", 0.0244, 0.1834, 0.6571], ["O", 0.1649, 0.5243, 0.6246], ["O", 0.1206, 0.8866, 0.5566], ["O", 0.1189, 0.0529, 0.7786], ["Sc", 0.8954, 0.0905, 0.8996], ["Sc", 0.8045, 0.3262, 0.8087], ["O", 0.3698, 0.3368, 0.6333], ["O", 0.9252, 0.4744, 0.6306], ["Sc", 0.3392, 0.7596, 0.6781], ["Sc", 0.3303, 0.5255, 0.6004], ["Sc", 0.8495, 0.3686, 0.9094], ["O", 0.2767, 0.0904, 0.8643], ["O", 0.5918, 0.8119, 0.9054], ["Sc", 0.2612, 0.0363, 0.7201], ["O", 0.0975, 0.1546, 0.7021], ["Sc", 0.5198, 0.0421, 0.6784], ["Sc", 0.0686, 0.9032, 0.6548], ["O", 0.8186, 0.9859, 0.7765], ["O", 0.4185, 0.9007, 0.713], ["Si", 0.4809, 0.8723, 0.5246], ["O", 0.9804, 0.7253, 0.9434], ["O", 0.5937, 0.4199, 0.6415], ["O", 0.6223, 0.015, 0.6284], ["O", 0.7172, 0.1261, 0.559], ["Sc", 0.8877, 0.6384, 0.6624], ["O", 0.5899, 0.6033, 0.983], ["O", 0.015, 0.8336, 0.7952], ["O", 0.7292, 0.7358, 0.6709], ["O", 0.4206, 0.7099, 0.7964], ["O", 0.7657, 0.4615, 0.955], ["Sc", 0.4487, 0.4868, 0.9319], ["Sc", 0.7762, 0.3638, 0.6434], ["Si", 0.4543, 0.7728, 0.9141], ["O", 0.7953, 0.9609, 0.8666], ["Sc", 0.6627, 0.9782, 0.9088], ["Sc", 0.3642, 0.2837, 0.5244], ["O", 0.2071, 0.3426, 0.8332], ["Sc", 0.7944, 0.5636, 0.7553], ["O", 0.0981, 0.2982, 0.6331], ["O", 0.3067, 0.4618, 0.9647], ["O", 0.681, 0.4224, 0.7708], ["O", 0.2439, 0.8848, 0.8146], ["Si", 0.4833, 0.3488, 0.6673], ["Si", 0.6857, 0.2623, 0.5423], ["Sc", 0.2097, 0.0087, 0.5084], ["O", 0.0503, 0.0242, 0.4802], ["O", 0.7047, 0.5795, 0.5396], ["O", 0.9374, 0.2423, 0.9509], ["O", 0.2859, 0.4378, 0.5444], ["O", 0.4026, 0.4233, 0.7918], ["Sc", 0.1312, 0.551, 0.5273], ["O", 0.1143, 0.1233, 0.9857], ["Si", 0.9888, 0.6568, 0.8967]]}, "definitions": "The barrier for holes is the channel's valence edge less the insulator's, and that for electrons is the insulator's conduction edge less the channel's. By our own rule, the glass's valence edge passes over one filled level for every 20 anions, which in oxides usually puts it 0.2 to 0.7 eV under the highest, and with nitrogen can put it further. Its conduction edge passes over up to as many empty levels that are spread over fewer than ten atoms.", "run_times": ["r²SCAN and HSE06 on the channel's crystal in our DFT code (8 atoms): 26 s on 16 vCPUs (Intel Xeon).", "melt, quench and vibrations of the glass with PET-MAD, 6 runs (106 atoms): 912 to 1,011 s each on 4 vCPUs (Intel Xeon).", "r²SCAN relaxation of the glass in our DFT code, 6 runs (106 atoms): 208 to 504 s each on 16 vCPUs (AMD EPYC, Intel Xeon).", "levels of the glass in our DFT code, once with HSE06 and twice with dielectric-dependent PBE0, 6 runs (106 atoms): 251 to 939 s each on 16 vCPUs (AMD EPYC, Intel Xeon).", "melt and quench of the insulator on the channel with PET-MAD, 10 runs (226 atoms): 924 to 1,342 s each on 16 vCPUs (AMD EPYC).", "r²SCAN relaxation of the stack in our DFT code, 10 runs (226 atoms): 119 to 184 s each on 16 vCPUs (AMD EPYC, Intel Xeon)."]}